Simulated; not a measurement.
{"formula": "Ba8SrCa2", "space_group": "C2/m", "property": "magnetic moments under pressure", "method": {"name": "r²SCAN, from cells of slightly less and more volume with the shape and atoms relaxed, at 0 K", "program": "dft", "known_error": "In our tests of r²SCAN on three strongly magnetic metals, the net moment's fall with pressure was within 12% of the measured one in two of them, but three times too small in YFe₂, and in 29 crystals whose d ln m/d ln V was 1 or more, another meta-GGA found no magnetic order in half, and typically differed by a factor of two in the rest."}, "caution": "The crystal's structure or ground state is in some doubt; see the notes after the results.", "structure": {"cell": {"a": 26.018, "b": 4.813, "c": 11.261, "beta": 105.02}, "sites": [["Ba", "4i", 0.1077, 0, 0.4675], ["Ba", "4i", 0.186, 0, 0.8797], ["Ba", "4i", 0.3613, 0, 0.8299], ["Ba", "4i", 0.4618, 0, 0.2826], ["Sr", "2a", 0, 0, 0], ["Ca", "4i", 0.2597, 0, 0.3735]], "relaxed_in": "r²SCAN", "starting_structure": "a calculated one from the Alexandria database"}, "values": {"log_moment_slope_with_log_volume": 0.0, "hydrostatic_bulk_modulus_GPa": 9.6}, "ground_state": {"method": "r²SCAN", "program": "dft", "energy_above_hull_meV_per_atom": 4, "magnetic_order": "ferrimagnetic"}, "notes_on_the_results": {"notes": ["With 2% less and more volume (steps of 0.02 in ln V), and the shape and atoms relaxed, in the same magnetic order, the pressure changes by +0.20 and −0.19 GPa, which is a bulk modulus of 9.6 GPa. Each 1% of volume changes a by 0.39%, b by 0.22% and c by 0.40%, and the angles too.", "The integral of the spin density's size, which is 0.64 μB per atom, changes by −0.02% when squeezed and by −0.01% when stretched, so d ln m/d ln V is 0.00. The net moment changes by −0.008 and +0.006 μB per formula unit.", "The remaining notes are on the crystal's structure and ground state.", "DFT often gives a metal weak moments that the real one lacks, so this one's may not be real."]}, "run_times": {"this_property": ["r²SCAN relaxation in a fixed cell, 9 runs (11 atoms, 150 k-points, spin-polarised): from 1.8 min to 4.8 min (both of those: 3 steps) on 16 vCPUs, summing to 27 min."]}}